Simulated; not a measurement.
{"title": "A matched pair for the selective deposition of Mo: Mo(C₆H₆)₂, with BuSH as the inhibitor, on Mo(110) and on SiO₂", "precursor": "Mo(C₆H₆)₂ [bis(benzene)molybdenum]", "inhibitor": "BuSH [butanethiol]", "co-reactant": "H₂ [hydrogen]", "series": ["Selective deposition: each precursor, after BuSH [butanethiol], on two surfaces. The first is bare Mo(110), and the second is amorphous SiO₂ with 4.1 OH per nm²", "Selective deposition: Mo(C₆H₆)₂ [bis(benzene)molybdenum], after each inhibitor, on two surfaces. The first is bare Mo(110), and the second is amorphous SiO₂ with 4.1 OH per nm²"], "method": "Plane-wave PAW DFT, on periodic slabs. Learned potentials quenched any glass and proposed the poses and paths, and r²SCAN+rVV10 refined the lowest, so it gives the structures, bond lengths and charges. The other functionals' energies are single points on those structures, with hybrids only where the slab has a gap. A lower pose or path may exist, and only a few sorts of first reaction were searched. On a layer those were up to three sorts at what is left of the surface, and one attack on the inhibitor.", "known_errors": "Such calculations failed our test of whether they predict a measured selectivity. A kinetic rule, which we fixed beforehand, turned their energies into a call of growth on one surface, on the other, or with no selectivity. It was right for 22 of 50 published cases (44%), where always saying “no selectivity” is right for 25. Of the 25 selective cases it got 6 and had 3 backwards, and it called 9 of the other 25 selective. Where all the functionals agreed it was right for 19 of 38. On 24 further cases it got 11, as does that same guess. This tests the slabs, the energies and that rule together, and says nothing of any one energy's accuracy. The simpler comparisons of rates that are given here weren't tested themselves, and neither they nor the methods' agreement should be read as a forecast of whether or where a film grows. Each surface is one small, ideal patch, which is taken to stay as it is. A rate is that of the most reactive site that was found, however scarce, so a face with few such sites can seem as reactive as one with many. Steps, grain boundaries, dirt, later reactions, the precursor's decomposition in the gas and the growth of nuclei are left out, so a ratio of first steps' rates isn't a film's selectivity. This method's transition states missed our check against measurements: r²SCAN+rVV10 put 18 of 19, mostly of small molecules on silicon and metals, lower against the gas than experiments do, and was off by 0.38 eV on average (76% of their mean size, or 3.7 decades in a rate at 250 °C), and rev-vdW-DF2 by 0.30 eV (59%). A second check judged r²SCAN+rVV10's mean errors by pass marks that we fixed beforehand. Its measurements are mostly of small molecules, and its desorptions mostly of weakly bound ones, near 200 K. The 55 free-energy barriers to desorption from metals were 22% off, mostly too high, which passes, but is no better than guessing one value for all (rev-vdW-DF2 was 30% off, mostly too low, and misses). Without Au and Ag r²SCAN+rVV10's error is 32%, which would miss. The 31 on bare oxides and graphite were 18% off, which passes (rev-vdW-DF2 was 29% off, and misses). The 20 prefactors of desorption were 1.5 decades off, mostly too high, which only just passes, but is no better than guessing one value for all. The 16 free-energy barriers to a first reaction on metals were 26% off, mostly too low, which misses (rev-vdW-DF2 was 26% off, mostly too low, and misses). The 14 free-energy barriers to a layer's decomposition on metals were 51% off, mostly too high, which misses, and is no better than guessing one value for all (rev-vdW-DF2 was 50% off, and misses). The worst was four times too high, in a perfect layer that left its fragments no free site, and 3 more layers gave no value. The 10 chances that a precursor reacts at a collision were 4.2 decades off, too high in 8, which misses, and is no better than guessing one value for all (rev-vdW-DF2 was 4.0 decades off, too high in 8, and misses). About half of those references are our estimates from the dose that saturates a face, whereas the calculation is for its best site. The 12 chances that H₂ or CH₄ reacts at a collision with a metal were 1.6 decades off, too high in 12, which passes (rev-vdW-DF2 was 1.0 decades off, too high in 10, and passes). The 43 full layers' densities were 27% off, which misses. On metals the outcome was right for 42 of 43 molecules that react on heating, and 18 of 27 that leave whole, which misses. Another 5 of its slowest cases hadn't ended. No rate was checked for a precursor of Mo, Ru or Hf, on a native oxide, or for any precursor on a layer. The SiO₂ slab isn't in its lowest form. The values here count from the slab as it was prepared, unless they say otherwise.", "definitions": "Energies are electronic ones, in eV, with no zero-point term. A binding energy, a top and a reaction energy count from the surface and the molecule apart, and are negative where they lie lower. A reaction's top is its highest saddle, or what stands in for one, and its products may lie higher still. Its barrier is that top above the whole molecule's bound state, as it's given. No barrier was searched between that state and the gas or a path's start, so the desorption barrier is taken as the binding's size. A reaction's values are those of the site where its path was followed, and its product may lie lower at another. A table of the fastest reaction's rates takes each method's own fastest at each temperature. But on a layer each reaction's way in from the gas was followed too, and gives the top where it's the harder step. A layer's loss counts from the intact layer, with any co-reactant apart. It's that of one of the better-held molecules, so a weaker one may go sooner, and the last ones later. A method that has no value for it is given r²SCAN+rVV10's in the fates. Those and the uptakes are a freshly dosed layer's, before any co-reactant. A star marks what is bound to the surface, and ·H a molecule or ligand that has taken up a hydrogen.", "rates": {"about": "Rates are by transition-state theory, from each named method's energies on r²SCAN+rVV10's structures, with a value for each temperature. The spread is the range of the methods' logarithms. rev-vdW-DF2 and optB88-vdW are close kin, so their agreement shows little. Gases are ideal, with their translation, rigid rotation, symmetry number and spin. Calculated vibrations are r²SCAN+rVV10's harmonic ones, of the whole molecule and of the surface's light atoms that it engages. A small imaginary one counts as real, and any under 50 cm⁻¹ is raised to that. Estimated vibrations come from a rule of ours, which turns a gas's rigid motions into soft vibrations and is fitted to calculated ones, so their prefactors are only typical ones. On 919 calculated states, most of them outside that fit, it misses the free energy's thermal part by 12% on average (about 13-fold in a rate at 280 °C), and by far more with bulky ligands, so it's shifted to match a like calculated state where there is one. For a bulky precursor that is bonded or reacting on an insulator's layer, that shift instead comes from fits of ours to how tightly its structure is held, made on about 4,000 calculated states. With each face left out in turn, they miss those states' thermal part by 5% on average (about threefold in a rate at 250 °C). They're less sure in the most crowded states, and at a top that is no saddle. On a conductor's layer the same fits are used, and are less sure, since they were made on insulators. They're corrected there by half of their mean miss on the clean face, for that precursor or else for others. Every site is taken to cover 0.2 nm², to match the calculated one, to ignore its neighbours and to trap each molecule that strikes it while it's empty. Desorption follows from that by detailed balance. “At once” marks a constant over kT/h, about 10¹³ s⁻¹, where this theory fails and no spread is given. A reaction's rate is how fast an unreacted site is converted for good, if that were its only reaction. A product can fall back until its by-product leaves, or until a further step uses it up, which is assumed to take a second. Only the time that a site spends unreacted is counted, so a rate can exceed that step's. A layer's group that leaves as a molecule counts as lost only once it's in the gas. An H atom that splits off an arriving molecule on a metal is assumed not to return. The rate includes the wait for a molecule, so it can't exceed the collisions, and methods that all reach that limit may still differ on the barrier. Tunnelling, other conformers and a weakly bound molecule's free gliding are left out, so the spread isn't the whole error. These are single steps on an ideal face, and not rates of growth.", "celsius": [150, 250, 350], "pressures_Pa": {"precursor": 10, "inhibitor": 100, "co-reactant": 100}}, "surfaces": {"Mo(110)": {"is": "bare Mo(110)", "work_function_eV": {"r²SCAN+rVV10": 4.74}}, "SiO₂": {"is": "amorphous SiO₂ with 4.1 OH per nm²", "note": "This is one patch of 1.5 nm² of one glass, whose sites differ from each other and from other patches'. It has strained small rings, and hollows about 5 Å deep.", "slab's_band_edges_from_the_vacuum_eV": {"r²SCAN+rVV10": {"highest_filled": -8.15, "lowest_empty": -1.93}, "HSE06-D3(BJ)": {"highest_filled": -9.09, "lowest_empty": -1.75}}}}, "precursor_on_the_clean_surfaces": {"Mo(110)": {"cell": "1.12 nm², 64 atoms before the gas, 3×3 k-points and 510 eV", "doubts": ["Some of these results are doubtful; see the notes after them."], "whole_molecule": {"held_by": "3 bonds between its Mo and the face's Mo and 15 bonds between its C and the face's Mo", "shortest_distances_Å": {"its Mo to the face's Mo": 2.44, "its C to the face's Mo": 2.16}, "its_most_stretched_bond": "Mo–C, by 128%", "bader_charge_of_the_bound_molecule_e": -2.13, "binding_energy_eV": {"r²SCAN+rVV10": -4.48, "rev-vdW-DF2": -4.0, "optB88-vdW": -3.71, "spread": "0.77 eV (17%)"}, "vibrations": "calculated"}, "fastest_reaction_by_r²SCAN+rVV10_at_250_C": {"equation": "Mo(C₆H₆)₂ → C₁₂H₁₁Mo* + H*, by C–H scission", "doubts": ["Its top is the highest structure on the lowest way through all that DFT's search calculated, and may be no true saddle.", "Some of these results are doubtful; see the notes after them."], "sort": "scission of one of its C–H bonds", "lengths_at_its_top_Å": {"C–H, parting": 1.58}, "bader_charge_of_the_gas's_atoms_at_its_end_e": -2.71, "reaction_energy_eV": {"r²SCAN+rVV10": -4.9, "rev-vdW-DF2": -4.37, "optB88-vdW": -4.07, "spread": "0.83 eV (17%)"}, "vibrations": "calculated", "log10_prefactor_per_second_at_250_C": 13.2, "notes_on_the_results": {"doubts": ["An approximate top stands in for its transition state, so its rate is rough.", "On its path the molecule comes near its periodic image, so the values include that contact."]}}, "notes_on_the_results": {"doubts": ["The bound molecule comes within 2.0 Å of its periodic image, so its energy includes that contact.", "The bound molecule has a bond far longer than in the gas (Mo–C, by 128%), so it's only loosely called whole. Its binding, and the barriers that count from it, are those of a molecule that has already opened or partly come apart."]}}, "SiO₂": {"cell": "1.45 nm², 101 atoms before the gas, 1×1 k-points and 540 eV", "whole_molecule": {"held_by": "no bond or hydrogen bond, going by distances", "shortest_distances_Å": {"its Mo to the face's H": 2.81}, "bader_charge_of_the_bound_molecule_e": 0.11, "binding_energy_eV": {"r²SCAN+rVV10": -1.07, "rev-vdW-DF2": -0.94, "optB88-vdW": -1.21, "HSE06-D3(BJ)": -1.13, "ωB97M-V": -1.14, "spread": "0.27 eV (25%)"}, "vibrations": "calculated", "desorption": {"log10_prefactor_per_second_at_250_C": 16.7, "log10_rate_constant_per_second": {"r²SCAN+rVV10": [5.6, 7.7, 9.2], "rev-vdW-DF2": [7.2, 9.0, 10.2], "optB88-vdW": [4.0, 6.5, 8.1], "HSE06-D3(BJ)": [4.9, 7.2, 8.7], "ωB97M-V": [4.8, 7.1, 8.6], "spread": [3.2, 2.5, 2.1]}}}, "fastest_reaction_by_r²SCAN+rVV10_at_250_C": {"equation": "O–H* + Mo(C₆H₆)₂ → O–Mo(C₆H₆)(C₆H₆·H)*", "doubts": ["Some of these results are doubtful; see the notes after them."], "sort": "addition of the face's O–H to its C₆H₆ ligand and its Mo", "lengths_at_its_top_Å": {"O–H, parting": 3.29, "H–C, forming": 2.34, "Mo–O, forming": 2.79}, "bader_charge_of_the_gas's_atoms_at_its_end_e": 0.84, "reaction_energy_eV": {"r²SCAN+rVV10": -1.01, "rev-vdW-DF2": -0.96, "optB88-vdW": -1.34, "HSE06-D3(BJ)": -0.91, "ωB97M-V": -0.94, "spread": "0.43 eV (43%)"}, "vibrations": "calculated", "log10_prefactor_per_second_at_250_C": 12.3, "notes_on_the_results": {"doubts": ["By r²SCAN+rVV10 at 250 °C its product mostly falls back, so its rate rests on the assumed further step, and would be higher if that is quicker.", "Another proposed path, which might be lower, came to nothing in DFT.", "Its reaction energy is that of a lower form of the product, to which no way was calculated."]}}, "other_reactions": [{"equation": "Mo(C₆H₆)₂ → Mo(C₆H₆)* + C₆H₆", "no_result": "DFT followed it, but its top, its product or its rate was unsound, so its values are left out. As calculated it wasn't clearly faster than those that are given, though it might be."}]}}, "inhibitor_on_the_clean_surfaces": {"Mo(110)": {"cell": "1.12 nm², 64 atoms before the gas, 3×3 k-points and 510 eV", "whole_molecule": {"held_by": "2 bonds between its S and the face's Mo", "shortest_distances_Å": {"its S to the face's Mo": 2.42}, "bader_charge_of_the_bound_molecule_e": -0.24, "binding_energy_eV": {"r²SCAN+rVV10": -2.05, "rev-vdW-DF2": -1.85, "optB88-vdW": -1.84, "spread": "0.21 eV (10%)"}, "vibrations": "calculated", "desorption": {"log10_prefactor_per_second_at_250_C": 18.1, "log10_rate_constant_per_second": {"r²SCAN+rVV10": [-5.5, -0.9, 2.1], "rev-vdW-DF2": [-3.1, 1.0, 3.7], "optB88-vdW": [-2.9, 1.1, 3.8], "spread": [2.6, 2.0, 1.7]}}}, "fastest_reaction_by_r²SCAN+rVV10_at_250_C": {"equation": "BuSH → SBu* + H*, by S–H scission", "sort": "scission of its S–H bond", "lengths_at_its_top_Å": {"S–H, parting": 1.41}, "bader_charge_of_the_gas's_atoms_at_its_end_e": -1.1, "vibrations": "calculated", "log10_prefactor_per_second_at_250_C": 12.3}, "other_reactions": [{"equation": "BuSH → C₄H₉S* + H*"}, {"equation": "BuSH → C₄H₉S* + H*, by C–H scission"}]}, "SiO₂": {"cell": "1.45 nm², 101 atoms before the gas, 1×1 k-points and 540 eV", "whole_molecule": {"held_by": "2 hydrogen bonds between its S and the face's H", "shortest_distances_Å": {"its S to the face's H": 2.17}, "bader_charge_of_the_bound_molecule_e": 0.09, "binding_energy_eV": {"r²SCAN+rVV10": -0.94, "rev-vdW-DF2": -0.9, "optB88-vdW": -1.14, "HSE06-D3(BJ)": -1.03, "ωB97M-V": -0.94, "spread": "0.24 eV (26%)"}, "vibrations": "calculated", "desorption": {"log10_prefactor_per_second_at_250_C": 17.4, "log10_rate_constant_per_second": {"r²SCAN+rVV10": [7.6, 9.5, 10.8], "rev-vdW-DF2": [8.1, 9.9, 11.1], "optB88-vdW": [5.2, 7.5, 9.1], "HSE06-D3(BJ)": [6.5, 8.6, 10.0], "ωB97M-V": [7.6, 9.5, 10.8], "spread": [2.9, 2.4, 2.0]}}}, "fastest_reaction_by_r²SCAN+rVV10_at_250_C": {"equation": "OH* + BuSH → SBu* + H₂O", "sort": "condensation of its S–H with the face's O–H group", "lengths_at_its_top_Å": {"S–H, parting": 1.68, "Si–O, parting": 1.74, "H–O, forming": 1.16, "Si–S, forming": 2.47}, "desorption_barrier_of_the_by_product_eV": {"r²SCAN+rVV10": 0.2, "rev-vdW-DF2": 0.06, "optB88-vdW": 0.13, "HSE06-D3(BJ)": 0.06, "ωB97M-V": 0.17, "spread": "0.14 eV (70%)"}, "vibrations": "calculated", "log10_prefactor_per_second_at_250_C": 11.9}, "other_reactions": [{"equation": "BuSH → SBu* + H*, by S–H scission, opening one of the face's Si–O bonds", "notes_on_the_results": {"doubts": ["At 250 °C its product mostly falls back.", "A path with a saddle 0.12 eV lower was passed over, for its poorer product or its other stages."]}}]}}, "inhibitor_layers": {"Mo(110)": {"form": "a layer of C₄H₉S from BuSH, held by S–Mo bonds (BuSH → C₄H₉S* + ½ H₂)", "molecules_in_the_cell": 9, "molecules_per_nm2": 5.9, "height_Å": 7.8, "bonds_to_the_face": {"S–Mo": {"for_each_molecule": 3.0, "mean_Å": 2.52}}, "share_of_the_face_hidden_from_above": 1.0, "widest_opening_from_above_Å": 0.0, "widest_opening_with_one_missing_Å": 0.5, "energy_of_adding_the_first_eV": {"r²SCAN+rVV10": -3.02, "rev-vdW-DF2": -2.81, "optB88-vdW": -2.8, "spread": "0.22 eV (7%)"}, "loss_by_heat": {"equation": "C₄H₉S* → C₄H₉* + S*", "doubts": ["Some of these results are doubtful; see the notes after them."], "reaction_energy_eV": {"r²SCAN+rVV10": -0.21, "rev-vdW-DF2": -0.24, "optB88-vdW": -0.14, "spread": "0.10 eV (48%)"}, "vibrations": "calculated and estimated", "notes_on_the_results": {"doubts": ["By r²SCAN+rVV10 at 250 °C its product mostly falls back, so its rate of crossing is an upper limit on its decomposing by this path.", "In C₄H₉S* → C₄H₉* + S* nothing was followed to the gas. Its products were reached by no joined path, and may still lie far above their lowest places. So the molecule may decompose nearly as fast as it crosses that top.", "Its reaction energy is that of a lower form of the product, to which no way was calculated.", "The layer is crowded, in that its weakest molecule gains 0.7 eV less than a lone one in r²SCAN+rVV10. Any one molecule's loss can relieve that, so a fast loss may only thin the layer."]}}, "loss_by_H₂": {"equation": "C₄H₉S* + H₂ → BuSH + H*", "doubts": ["Some of these results are doubtful; see the notes after them."], "reaction_energy_with_the_by_product_in_the_gas_eV": {"r²SCAN+rVV10": 1.88, "rev-vdW-DF2": 1.78, "optB88-vdW": 2.0, "spread": "0.22 eV (12%)"}, "vibrations": "calculated", "log10_rate_per_molecule_per_second": {"r²SCAN+rVV10": [-17.1, -10.2, -5.9], "rev-vdW-DF2": [-13.7, -7.8, -4.8], "optB88-vdW": [-15.5, -9.7, -6.6], "spread": [3.4, 2.4, 1.8]}, "notes_on_the_results": {"doubts": ["Its path passes through a minimum at -1.18 eV in r²SCAN+rVV10, and its rate includes the wait there, with another state's vibrations standing in for that minimum's.", "Its saddle is that of one stage of the reaction, and wasn't joined to the reactants and the product, so a higher one may lie on the way.", "The saddle relaxes back to a split H₂, whose energy is known only in r²SCAN+rVV10. The other methods' rates shift that by their median difference in 35 like losses on this face.", "This is of H₂'s binding. No bound state of the whole molecule was found.", "The layer is crowded, in that its weakest molecule gains 0.7 eV less than a lone one in r²SCAN+rVV10. Any one molecule's loss can relieve that, so a fast loss may only thin the layer."]}}}, "SiO₂": {"form": "a layer of C₄H₉S from BuSH, held by S–Si bonds, in place of some of the face's OH (BuSH + OH* → C₄H₉S* + H₂O)", "molecules_in_the_cell": 5, "molecules_per_nm2": 3.4, "height_Å": 3.5, "bonds_to_the_face": {"S–Si": {"for_each_molecule": 1.0, "mean_Å": 2.11}}, "share_of_the_face_hidden_from_above": 0.94, "widest_opening_from_above_Å": 1.6, "widest_opening_with_one_missing_Å": 2.4, "face's_protons_left_in_the_cell": {"O–H": 1}, "energy_of_adding_the_first_eV": {"r²SCAN+rVV10": 0.24, "rev-vdW-DF2": 0.19, "optB88-vdW": 0.06, "HSE06-D3(BJ)": 0.06, "ωB97M-V": 0.2, "spread": "0.18 eV (75%)"}, "notes_on_the_results": {"doubts": ["By r²SCAN+rVV10 this form wouldn't be taken up in 100 s at 100 Pa and then stay for a second, between 100 and 300 °C, so the layer may not form.", "At 200 °C, with the inhibitor at 100 Pa and what it gives off at 0.1 Pa, this layer's free energy is about 1.7 eV a cell above that of the clean face, by r²SCAN+rVV10 and a lone molecule's thermal terms. So it would fill only with more of the inhibitor, or less of that gas."]}}}, "precursor_on_a_full_layer": {"Mo(110)": {"note": "These take the layer as given, though r²SCAN+rVV10 doesn't show it to stay at 150 or 250 or 350 °C.", "cell": "1.54 nm², with 214 atoms in the slab and its layer, 2×2 k-points and a cutoff of 510 eV", "whole_molecule": {"held_by": "no bond or hydrogen bond, going by distances", "shortest_distances_Å": {"its Mo to an inhibitor's H": 3.24}, "height_of_its_Mo_above_the_undisturbed_layer's_highest_heavy_atom_Å": 3.7, "bader_charge_of_the_bound_molecule_e": 0.02, "binding_energy_eV": {"r²SCAN+rVV10": -0.38, "rev-vdW-DF2": -0.25, "optB88-vdW": -0.39, "spread": "0.14 eV (37%)"}, "vibrations": "estimated", "desorption": {"log10_rate_constant_per_second": {"r²SCAN+rVV10": ["at once", "at once", "at once"], "rev-vdW-DF2": ["at once", "at once", "at once"], "optB88-vdW": ["at once", "at once", "at once"]}}}}, "SiO₂": "It wasn't calculated, since this layer isn't shown to stay at any of these temperatures, by any of the methods."}, "precursor_on_a_layer_with_one_molecule_missing": {"Mo(110)": {"note": "These take the layer as given, though r²SCAN+rVV10 doesn't show it to stay at 150 or 250 or 350 °C.", "cell": "1.54 nm², with 200 atoms in the slab and its layer, 2×2 k-points and a cutoff of 510 eV", "whole_molecule": {"held_by": "no bond or hydrogen bond, going by distances", "shortest_distances_Å": {"its H to an inhibitor's H": 2.17}, "height_of_its_Mo_above_the_undisturbed_layer's_highest_heavy_atom_Å": 3.5, "bader_charge_of_the_bound_molecule_e": 0.02, "binding_energy_eV": {"r²SCAN+rVV10": -0.54, "rev-vdW-DF2": -0.53, "optB88-vdW": -0.75, "spread": "0.22 eV (41%)"}, "vibrations": "estimated", "desorption": {"log10_prefactor_per_second_at_250_C": 16.4, "log10_rate_constant_per_second": {"r²SCAN+rVV10": [11.3, 12.3, 13.0], "rev-vdW-DF2": [11.5, 12.5, 13.1], "optB88-vdW": [8.8, 10.3, 11.2], "spread": [2.7, 2.2, 1.9]}}}, "fastest_reaction_by_r²SCAN+rVV10_at_250_C": {"equation": "Mo(C₆H₆)₂ → C₁₂H₁₁Mo* + H*, by C–H scission", "doubts": ["Some of these results are doubtful; see the notes after them."], "sort": "scission of one of its C–H bonds", "lengths_at_its_top_Å": {"C–H, parting": 1.42}, "vibrations": "estimated", "log10_prefactor_per_second_at_250_C": 11.1, "notes_on_the_results": {"doubts": ["By r²SCAN+rVV10 at 250 °C its H could return within a second, so its rate holds only if that H is carried off."]}}}, "SiO₂": "It wasn't calculated, since this layer isn't shown to stay at any of these temperatures, by any of the methods."}, "comparison": {"about": "These are calculated steps on ideal slabs, and no forecast of whether or where a film grows, even where the methods agree. A rule that we built on such steps called 22 of 50 published cases of selective deposition rightly (44%), where always saying “no selectivity” gets 25. What follows comes from the same states as the rates above. The precursor's uptake is how often an empty site gains it for at least a second. Where the bound molecule stays that long, every collision is assumed to count, less any that a calculated saddle before that state turns back. Otherwise it's the collisions times the chance of its likeliest reaction that leaves its central atom there. It has a range where a product can fall back or carry that atom off, or where the whole molecule, if it ignored its neighbours, would fill most sites but leaves within a second, as the further step that uses that state up takes a second or no time. Where r²SCAN+rVV10 has a by-product leave within that second, its calculated exit is the further step, and gives no range. By our own criterion the inhibitor stays where a lone molecule takes the layer's form within 100 s at 100 Pa, and then can't return to the gas within a second. A form that loses an H to a metal, or an acidic one to a bare metallic nitride's N or a metal's adsorbed O (whose hop to the metal is assumed), stays instead unless it's over 0.2 eV uphill in free energy, with that H adsorbed or gone as H₂ at 0.1 Pa, and always where we lack the H's energy. The layer is then taken to be complete, unless heat removes one of its molecules, or takes one over the top of a scission on a metal (other than a β hydrogen's), within a second, which may only thin it, and the precursor then has no rate. Nor has it where a form that wouldn't last crosses such a top, or loses one of two fragments other than H, sooner than it returns to the gas. Otherwise, where no form stays the surface is taken to be clean, though a few molecules may still break there, and where only another form does, whose layer wasn't calculated, the precursor has no rate. A layer is full by our own cut-off on what a further molecule gains, and a missing molecule's site is as it was before the inhibitor came. Further bonds, cross-links and reactions of a molecule's leftover ligands are left out, and only a few sorts of loss were searched. A form that has given off a by-product is assumed not to return, though on a hydroxylated oxide it might, by taking a neighbouring OH's proton.", "the_inhibitor's_fate": {"Mo(110)": {"r²SCAN+rVV10": ["thins or decomposes", "thins or decomposes", "thins or decomposes"], "rev-vdW-DF2": ["thins or decomposes", "thins or decomposes", "thins or decomposes"], "optB88-vdW": ["thins or decomposes", "thins or decomposes", "thins or decomposes"]}, "SiO₂": {"r²SCAN+rVV10": ["reacts too slowly to stay", "reacts too slowly to stay", "reacts too slowly to stay"], "rev-vdW-DF2": ["reacts too slowly to stay", "reacts too slowly to stay", "reacts too slowly to stay"], "optB88-vdW": ["reacts too slowly to stay", "reacts too slowly to stay", "reacts too slowly to stay"], "HSE06-D3(BJ)": ["reacts too slowly to stay", "reacts too slowly to stay", "reacts too slowly to stay"], "ωB97M-V": ["reacts too slowly to stay", "reacts too slowly to stay", "reacts too slowly to stay"]}}, "log10_of_the_precursor's_uptake_on_Mo(110)_over_that_on_SiO₂": {"without the inhibitor": {"r²SCAN+rVV10": ["4.4 to 7.3", "4.4 to 9.4", "4.4 to 10.7"], "rev-vdW-DF2": ["4.5 to 7.9", "4.5 to 9.8", "4.4 to 11.1"], "optB88-vdW": ["0.0 to 3.4", "0.5 to 6.2", "1.0 to 8.1"], "spread": [4.5, 4.0, 3.4]}}, "at_250_C": {"without the inhibitor": "By r²SCAN+rVV10, on Mo(110) the precursor binds by 4.5 eV and stays, and is assumed to be taken up at every collision, which is an upper limit, as any barrier on its way in is left out. On Mo(110) its bound state already has a bond far longer than in the gas, and so is partly reacted. On SiO₂ the precursor is taken up by reacting (O–H* + Mo(C₆H₆)₂ → O–Mo(C₆H₆)(C₆H₆·H)*), at about 10^-5 s⁻¹, or at about 10^0 s⁻¹ if that product, which can fall back, is used up at once. On SiO₂ that reaction may have an easier way than the one that is given, so the rate may be too low. Its calculated uptake is at least tenfold faster on Mo(110) by r²SCAN+rVV10 and rev-vdW-DF2, but left undecided between the two by optB88-vdW."}}}